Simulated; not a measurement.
{"formula": "Zr2Ni12P7", "space_group": "P-6", "property": "relaxed structure and formation energy", "method": {"name": "r²SCAN", "program": "dft", "known_error": "On compounds other than oxides and halides in our tests, it missed measured formation enthalpies by 0.06 eV per atom and volumes by 1.6% on average. Its competing phases and elements may have used any of our builds. Put on one zero, their energies agreed within 0.13 meV per atom in nine of ten, but about one magnetic run in fifty ended in another state."}, "notes": ["A learned potential took the relaxation's first steps, and DFT finished it. No distortion of lower symmetry was looked for, except any that an order of spins or orbitals brings, so the crystal may be unstable against one.", "The hull is built from a list of measured and predicted phases of these elements, in the same method. Most of those were relaxed by a learned potential and then loosely by DFT, which in a few left the potential's cell as it was.", "In our tests the cohesive energies of 22 transition metals missed by 0.4 eV per atom on average, and a compound carries its elements' errors in proportion.", "The states at the Fermi level are averaged over about 0.1 eV.", "A label such as Zr1 counts that element's sites, in the structure's order.", "The formation energy is relative to ω-Zr (lower in r²SCAN than its usual form), ferromagnetic fcc Ni and black P (measured enthalpies usually start from red P or else from white P, which lies higher).", "Our list of phases has no other structure of this formula, so none was compared."], "values": {"formation_energy_eV_per_atom": -0.78, "energy_above_hull_meV_per_atom": 1, "cohesive_energy_eV_per_atom": 5.11, "band_gap_eV": 0.0, "states_at_fermi_level_per_eV_per_atom": 0.35, "unenhanced_sommerfeld_coefficient_mJ_per_K2_per_mol_of_atoms": 0.82, "density_g_per_cm3": 7.42, "volume_Å3_per_atom": 11.75, "magnetic_order": "none", "dimensions_of_bonding": 3, "is_polar": false, "nearest_neighbours_Å": {"Ni–P": 2.14, "Zr–P": 2.77}, "neighbours": {"Zr1": "6 P at 2.78 Å, 12 Ni (6 at 2.95, 3 at 3.02 and 3 at 3.18 Å) and 2 Zr at 3.57 Å [ZrP₆ trigonal prism]", "Zr2": "6 P at 2.77 Å, 9 Ni (6 at 2.89 and 3 at 3.05 Å) and 2 Zr at 3.57 Å [ZrP₆ trigonal prism; 3 more Ni at 3.47 Å]", "Ni1 and Ni3": "4 P at 2.18 to 2.31 Å, 5 Ni at 2.49 to 2.73 Å and 3 Zr at 2.89 to 3.18 Å [NiP₄ tetrahedron, angles 101 to 113°]", "Ni2": "4 P (1 at 2.14, 1 at 2.21 and 2 at 2.27 Å), 7 Ni at 2.49 to 2.67 Å and 1 Zr at 3.02 Å [NiP₄ tetrahedron, angles 98 to 115°]", "Ni4": "5 P (1 at 2.27, 2 at 2.47 and 2 at 2.52 Å) and 9 Ni at 2.63 to 2.95 Å", "P1": "9 Ni (3 at 2.14 and 6 at 2.47 Å) [PNi₉ tricapped trigonal prism]", "P2": "7 Ni at 2.18 to 2.52 Å and 2 Zr at 2.77 Å", "P3": "7 Ni at 2.20 to 2.31 Å and 2 Zr at 2.78 Å"}, "lowest_mixture_of_other_formulas": [{"formula": "Zr6Ni20P13", "space_group": "P-6", "share_of_atoms": 0.619, "formation_energy_eV_per_atom": -0.939, "structure_is_from": "the Materials Project"}, {"formula": "Ni2P", "space_group": "Fm-3m", "share_of_atoms": 0.381, "formation_energy_eV_per_atom": -0.524, "structure_is_from": "Alexandria"}], "energy_above_that_mixture_meV_per_atom": 1}, "measured": ["Measured at an unlisted temperature: a = 8.994 Å and c = 3.575 Å (Guérin et al., Materials Research Bulletin 19, 1257, 1984; COD 1534801). The relaxed volume is 1.4% smaller. In the measured cell, the relaxed fractional coordinates put every atom within 0.02 Å of its measured place.", "Measured: volume 11.93 Å³/atom (diffraction)."], "structure": {"cell": {"a": 8.934, "c": 3.571}, "sites": [["Zr", "1a", 0, 0, 0], ["Zr", "1d", "1/3", "2/3", 0.5], ["Ni", "3j", 0.1001, 0.395, 0], ["Ni", "3j", 0.3903, 0.214, 0], ["Ni", "3k", 0.0539, 0.7685, 0.5], ["Ni", "3k", 0.5392, 0.1144, 0.5], ["P", "1e", "2/3", "1/3", 0], ["P", "3j", 0.0791, 0.6276, 0], ["P", "3k", 0.2568, 0.0422, 0.5]], "relaxed_in": "r²SCAN", "before_relaxation": {"source": "a measured one from the Crystallography Open Database", "space_group": "P-6", "cell": {"a": 8.994, "c": 3.575}, "sites": [["Zr", "1a", 0, 0, 0], ["Zr", "1d", "1/3", "2/3", 0.5], ["Ni", "3j", 0.1007, 0.3934, 0], ["Ni", "3j", 0.3886, 0.2137, 0], ["Ni", "3k", 0.0547, 0.7684, 0.5], ["Ni", "3k", 0.5406, 0.1147, 0.5], ["P", "1e", "2/3", "1/3", 0], ["P", "3j", 0.0804, 0.6263, 0], ["P", "3k", 0.2554, 0.0432, 0.5]]}}, "notes_on_the_results": {"notes": ["Through its 6 P, each Zr shares faces with 2 Zr, edges with 12 Ni, and corners with 18 Ni. Through their 4 P, Ni1 and Ni3 each share edges with 3 Zr and 5 Ni, and corners with 2 Zr and 14 Ni (Ni–P–Ni 101 to 144°). Through its 4 P, Ni2 shares edges with 1 Zr and 7 Ni, and corners with 4 Zr and 12 Ni (Ni–P–Ni 104 to 144°). Through its 5 P, Ni4 shares edges with 1 Zr and 11 Ni, and corners with 4 Zr and 12 Ni (Ni–P–Ni 111 to 140°).", "The Ni₂P in the mixture lies 33 meV per atom below a measured form, which is in space group P-62m (COD 1537576).", "The relaxed crystal is itself among the listed phases, one from the Materials Project, and the Materials Project or the COD lists a sample in its space group.", "No lower state came from starting with parallel spins."]}, "run_times": {"relaxation_and_ground_state": ["r²SCAN single point, 2 runs (21 atoms): 19 s (160 k-points, light settings) and 40 s (63 k-points, spin-polarised) on 4 vCPUs (AMD EPYC).", "r²SCAN single point, 3 runs (21 atoms): from 18 s (160 k-points, spin-polarised, light settings) to 26 s (504 k-points) on 16 vCPUs (AMD EPYC), summing to 62 s.", "r²SCAN relaxation (21 atoms, 275 k-points, 5 steps): 24 s on 16 vCPUs (AMD EPYC).", "r²SCAN single point with band energies (21 atoms, 275 k-points, bands at 132 k-points): 34 s on 16 vCPUs (AMD EPYC).", "Together these used 36 vCPU-minutes."]}}